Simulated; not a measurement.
{"formula": "Mg5Sn2Si2", "space_group": "Cmce", "property": "orbital make-up of the electronic states", "method": {"name": "r²SCAN, with Löwdin's projections of the states", "program": "our DFT code", "known_error": "In our tests on 61 crystals, our DFT code and VASP agreed within 0.05 eV on a centre and 1 point on a share nine times in ten, but another choice of orbitals often changes a share by 10 to 60% of itself, and typically moves a centre by 0.1 eV, or by 0.3 for an early metal's d and 0.7 for a metal's p."}, "notes": ["Our DFT code projects the states on free atoms' orbitals, made orthogonal by Löwdin's method, and our own script averages over energy, so counts and shares are approximate.", "A shell's centre is the mean energy of the middle 80% of its filled states, over all its element's atoms, and its marks are the means around their 10% and 90% points. Its count includes its share of the bonds, so a formally empty shell has one too.", "Energies are from the Fermi level, and states are counted down to −17 eV. A shell may have gaps between its marks, so its centre is a mean and needn't be a level. Weight in a distant band can pull a mark far out, and the centre too.", "Densities of states are of both spins, and are converged to about 5%, except beside narrow peaks and in dips. Those at the Fermi level are averaged over about 0.1 eV, so beside a steep edge they take in its tail.", "The rest of the states lies in shells that aren't named, such as most elements' outer s, or in no orbital, as between the atoms. Most metals' empty p shells aren't projected on, so their neighbours' counts and shares take in part of that weight.", "These states are calculated without spin–orbit coupling, which would split Sn 5p."], "values": {"filled_shells": {"Sn 5s": {"electrons_per_atom": 1.8, "centre_eV": -7.32, "lower_mark_eV": -9.3, "upper_mark_eV": -2.9}, "Sn 5p": {"electrons_per_atom": 3.4, "centre_eV": -2.69, "lower_mark_eV": -6.0, "upper_mark_eV": -0.8}, "Si 3p": {"electrons_per_atom": 4.0, "centre_eV": -3.26, "lower_mark_eV": -6.5, "upper_mark_eV": -1.1}}, "states_at_the_fermi_level_per_eV_per_atom": 0.16, "mean_states_per_eV_per_atom_in_ranges_from_the_fermi_level": {"−1.5 to 0 eV": 0.31, "−0.3 to 0 eV": 0.12, "0 to 0.3 eV": 0.21, "0 to 1.5 eV": 0.38}, "shares_at_the_fermi_level_percent": {"Sn 5p": 51, "Si 3p": 21, "Sn 5s": 7, "the rest": 21}, "states_at_the_fermi_level_per_eV_per_atom_of_its_element": {"Sn 5s": 0.052, "Sn 5p": 0.37, "Si 3p": 0.15}}, "structure": {"cell": {"a": 16.226, "b": 6.849, "c": 6.873}, "sites": [["Mg", "4a", 0, 0, 0], ["Mg", "16g", 0.121, 0.1797, 0.3198], ["Sn", "8d", 0.2335, 0, 0], ["Si", "8f", 0, 0.1217, 0.6221]], "relaxed_in": "r²SCAN", "starting_structure": "a calculated one from the Alexandria database"}, "ground_state": {"method": "r²SCAN", "program": "our DFT code", "energy_above_hull_meV_per_atom": 102, "magnetic_order": "none"}, "notes_on_the_results": {"notes": ["Within 1.5 eV of the Fermi level the density of states, per eV and atom and averaged over about 0.1 eV, is highest (0.51) at +0.85 eV. Within 1.5 eV of the Fermi level it is lowest (0.11) at −0.15 eV."]}, "run_times": {"this_property": ["Our DFT code, r²SCAN single point with density of states (18 atoms, 180 k-points, 1,210-point k-mesh for the density of states): 88 s on 16 vCPUs (Intel Xeon)."]}}